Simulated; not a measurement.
{"formula": "Ba5Ta4O15", "space_group": "P-3m1", "property": "vacancy", "of": {"defect": "Ba vacancy", "site": ["Ba", "2d", "1/3", "2/3", 0.2114], "charge": 0}, "method": {"name": "r²SCAN supercell, relaxed in a fixed cell", "program": "dft", "known_error": "In 25 pure metals the vacancy's energy was 0.3 eV from the measured one on average and up to 1.1 eV off, and five vacancies other than O's in compounds with a gap were 0.2 to 1.1 eV too low; no alloy or metallic compound was checked, and of magnetic compounds only two oxides, whose O vacancies were 0.3 and 0.9 eV too high."}, "notes": ["It is in a supercell of 72 atoms that repeats every 10.0 Å.", "In the compound the chemical potential of Ba is at most its element's, and wherever it is lower, the vacancy costs less by as much.", "Only the neutral defect was calculated, though in a crystal with a gap a charged one may cost less.", "An element's sites are numbered in the order in which the structure lists them.", "The values leave out spin–orbit coupling.", "The remaining notes are on the crystal's structure and ground state.", "In a wide-gap oxide of Ti, V, Nb, Ta, Mo or W, the gap in r²SCAN is typically 0 to 15% below the measured edge of absorption, by our tests.", "With spin–orbit coupling a gap in r²SCAN is usually too narrow, so it needn't be nearer the real one than the gap without."], "values": {"formation_energy_with_its_atom_put_in_its_element_eV": 9.78, "element_as": "bcc Ba (space group Im-3m)", "change_of_net_moment_muB": 0.0}, "structure": {"cell": {"a": 5.8, "c": 11.85}, "sites": [["Ba", "1a", 0, 0, 0], ["Ba", "2d", "1/3", "2/3", 0.2114], ["Ba", "2d", "1/3", "2/3", 0.5681], ["Ta", "2c", 0, 0, 0.3137], ["Ta", "2d", "1/3", "2/3", 0.8962], ["O", "3e", 0.5, 0, 0], ["O", "6i", 0.1633, 0.8367, 0.3859], ["O", "6i", 0.1689, 0.8311, 0.8093]], "relaxed_in": "r²SCAN", "starting_structure": "a measured one from the Crystallography Open Database"}, "ground_state": {"method": "r²SCAN", "program": "dft", "energy_above_hull_meV_per_atom": 0, "magnetic_order": "none"}, "notes_on_the_results": {"notes": ["Of the sites that DFT relaxed, the cheapest is Ba2. With no atom moved, it would take 11.01 eV in a run without spin, and perhaps far less with spin.", "Relaxing moves the nearest atoms: 12 O by between 0.56 Å inwards and 0.10 Å outwards. That counts only the distance from the site, and the whole move is up to 1.41 Å. The distances that shorten by 0.4 Å or more, to under 3.6 Å, are 1 O–O from 2.85 to 1.48 Å, 1 O–Ta from 4.43 to 3.14 Å and 1 O–O from 4.07 to 2.98 Å.", "The crystal's gap in r²SCAN is 3.62 eV, and the vacancy leaves no level deep in it, and no free electrons or holes.", "A learned potential (PET-OMat) gave DFT its first guesses, and found no other low minimum by pushing the atoms around this vacancy. 11 further starting structures for DFT had a new bond between two of the vacancy's anions. One of those gave the lowest form. Also relaxed: Ba1 from its first guess, 0.02 eV higher (its largest move is O's 0.06 Å); Ba3 from a starting structure with bonded anions, 0.05 eV higher (its largest move is O's 0.77 Å and its shortest new contact is O–O at 1.49 Å); Ba3 from its first guess, 0.31 eV higher (its largest move is Ba's 0.37 Å); Ba2 from its first guess, 0.33 eV higher; Ba3 from a starting structure with bonded anions, 0.34 eV higher; Ba1 from a starting structure with bonded anions, 0.65 eV higher; Ba2 from a starting structure with bonded anions, 0.97 eV higher; Ba1 from a starting structure with bonded anions, 1.04 eV higher; Ba3 from a starting structure with bonded anions, 1.16 eV higher; Ba1 from a starting structure with bonded anions, 1.41 eV higher; Ba2 from a starting structure with bonded anions, 1.51 eV higher; Ba3 from a starting structure with bonded anions, 1.76 eV higher; and 1 more."]}, "run_times": {"this_property": ["The learned potential PET-OMat, relaxations of a supercell with a vacancy (71 atoms, 3 defect positions): 2.0 min on 16 vCPUs (Intel Xeon).", "r²SCAN relaxation in a fixed cell, 20 runs (2×2×2 k-mesh): from 18 s (71 atoms, 6 steps) to 90 s (71 atoms, spin-polarised, 11 steps) on 16 vCPUs (AMD EPYC), summing to 16 min.", "r²SCAN single point, 37 runs (71 atoms): from 22 s to 75 s (both of those: 3×3×3 k-mesh) on 16 vCPUs (AMD EPYC), summing to 24 min.", "r²SCAN single point, 5 runs: from 7 s (24 atoms, 81 k-points) to 45 s (71 atoms, 2×2×2 k-mesh) on 4 vCPUs (AMD EPYC), summing to 1.7 min.", "Together these used 11 vCPU-hours.", "Its runs, timed or not, include those on the perfect crystal, but not any shared ones behind its element's energy."]}}